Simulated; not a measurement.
{"formula": "CaCoC", "space_group": "P2_1/c", "property": "relaxed structure and formation energy", "method": {"name": "r²SCAN", "program": "dft", "known_error": "On alloys and other crystals with few anions or none in our tests, it missed measured formation enthalpies by 0.05 eV per atom and volumes by 1.5% on average. Its competing phases and elements may have used one too. Put on one zero, their energies agreed within 0.13 meV per atom in nine of ten, but about one magnetic run in fifty ended in another state."}, "notes": ["The hull is built from a list of measured and predicted phases of these elements, in the same method. Most of those were relaxed by a learned potential and then loosely by DFT, which in a few left the potential's cell as it was.", "In our tests the cohesive energies of 22 transition metals missed by 0.4 eV per atom on average, and a compound carries its elements' errors in proportion.", "The states at the Fermi level are averaged over about 0.1 eV.", "Our list of phases has no other structure of this formula, so none was compared.", "r²SCAN puts the magnetic metals Cr, Fe and Co too low in energy beside many of their compounds, so one that has been made can seem unstable, most of all where that element is among its competing phases. In our tests, the formation energies of CoSb, Co₂P, Zr₂Co, HfCo₂, FeGe, FeSi and Cr₃Si lay about 0.1 to 0.2 eV per atom above measured ones, but those of Pt's alloys with Cr or Fe (CrPt₃, FePt, FePt₃ and Fe₃Pt) lay about as far below."], "structure": {"cell": {"a": 5.255, "b": 6.181, "c": 6.284, "beta": 122.71}, "sites": [["Ca", "4e", 0.1461, 0.047, 0.3316], ["Co", "4e", 0.4586, 0.6278, 0.6125], ["C", "4e", 0.4478, 0.664, 0.3125]], "relaxed_in": "r²SCAN", "before_relaxation": {"source": "a calculated one from the Open Quantum Materials Database", "space_group": "P2_1/c", "cell": {"a": 5.286, "b": 6.226, "c": 6.327, "beta": 122.94}, "sites": [["Ca", "4e", 0.1461, 0.0462, 0.3313], ["Co", "4e", 0.4597, 0.6284, 0.6131], ["C", "4e", 0.4467, 0.6637, 0.3122]]}}, "values": {"formation_energy_eV_per_atom": -0.121, "energy_above_hull_meV_per_atom": 34, "cohesive_energy_eV_per_atom": 4.93, "band_gap_eV": 0.0, "states_at_fermi_level_per_eV_per_atom": 0.14, "unenhanced_sommerfeld_coefficient_mJ_per_K2_per_mol_of_atoms": 0.32, "density_g_per_cm3": 4.29, "volume_Å3_per_atom": 14.31, "magnetic_order": "none", "dimensions_of_bonding": 3, "is_polar": false, "nearest_neighbours_Å": {"Co–C": 1.82, "Ca–C": 2.75}, "neighbours": {"Ca": "5 C at 2.75 to 2.89 Å, 6 Co at 2.77 to 3.28 Å and 4 Ca (1 at 3.18, 1 at 3.27 and 2 at 3.36 Å)", "Co": "3 C (1 at 1.82, 1 at 1.86 and 1 at 1.87 Å), 1 Co at 2.31 Å and 6 Ca at 2.77 to 3.28 Å [CoC₃ trigonal plane]", "C": "3 Co (1 at 1.82, 1 at 1.86 and 1 at 1.87 Å) and 5 Ca at 2.75 to 2.89 Å"}, "lowest_mixture_of_other_formulas": [{"formula": "Ca2C3", "space_group": "C2/m", "share_of_atoms": 0.556, "formation_energy_eV_per_atom": -0.28, "structure_is_from": "our own calculations"}, {"formula": "Co", "share_of_atoms": 0.333}, {"formula": "Ca", "share_of_atoms": 0.111}], "energy_above_that_mixture_meV_per_atom": 34}, "notes_on_the_results": {"notes": ["DFT reaches this structure both by itself and after a learned potential has taken the relaxation's first steps. No distortion of lower symmetry was looked for, except any that an order of spins or orbitals brings, so the crystal may be unstable against one.", "Through its 5 C, Ca shares a face with 1 Ca, edges with 1 Ca and 4 Co, and corners with 14 Ca (Ca–C–Ca 72 to 154°) and 7 Co. Through its 3 C, Co shares edges with 4 Ca and 1 Co, and corners with 7 Ca and 4 Co (Co–C–Co 139 to 142°).", "The formation energy is relative to fcc Ca, ferromagnetic fcc Co (lower in r²SCAN than its usual form) and graphite.", "The relaxed crystal is itself among the listed phases, one from OQMD.", "No lower state came from starting with parallel or opposed spins.", "It has no gap, as the valence and conduction bands overlap, by at least 0.21 eV."]}, "run_times": {"relaxation_and_ground_state": ["The learned potential PET-OMat, first guess at the structure, which DFT may not use (12 atoms): 10 s on 4 vCPUs (Intel Xeon).", "r²SCAN single point, 4 runs (12 atoms): from 16 s (60 k-points, spin-polarised) to 25 s (288 k-points) on 4 vCPUs (AMD EPYC), summing to 77 s.", "r²SCAN single point, 8 runs: from 10 s to 26 s (both of those: 12 atoms, 192 k-points, spin-polarised, light settings) on 16 vCPUs (AMD EPYC), summing to 2.1 min.", "r²SCAN relaxation, 2 runs (12 atoms): 12 s (120 k-points, 7 steps) and 12 s (210 k-points, 3 steps) on 16 vCPUs (AMD EPYC).", "r²SCAN relaxation (12 atoms, 48 k-points, 4 steps): 14 s on 4 vCPUs (AMD EPYC).", "r²SCAN single point with band energies, 4 runs (12 atoms, 280 k-points): from 11 s (bands at 25 k-points) to 59 s (bands at 1,273 k-points) on 16 vCPUs (AMD EPYC), summing to 97 s.", "Together these used 73 vCPU-minutes."]}}